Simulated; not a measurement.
{"material": "amorphous SiO₂/largely crystalline HfO₂ with an oxide layer of V, at 3.6×10¹⁴ cations/cm²", "family": "thinner and thicker dipole layers between amorphous silica and largely crystalline hafnia", "design": {"dopant": "V", "codopant": null, "share": 50, "cations": 4}, "added_cations_1e14_per_cm2": {"V": 3.63}, "method": "Learned potentials made this structure. NEP89 quenched the two films, and PET-MAD relaxed them, and then, with every mass set to 25 u, melted the middle of the stack at 5000 K, held it at 3200 K for 4.5 ps, cooled it to 1400 K in 9 ps and then to 100 K, and relaxed it. r²SCAN at 500 eV (PAW, Γ point, dipole correction) then relaxed it for up to 12 steps, towards 0.12 eV/Å. Atoms tagged 0 stayed where the potentials put them, and those tagged 2 moved as one body. The undoped stacks' and crystalline oxides' values were calculated beforehand in the DFT code, with the same PAW files. A threshold shift is the vacuum step of a blank, which is the same stack with a layer of HfO₂, less this stack's. The blank's layer has as many cations as this one. What HSE06 adds to the blank is taken from a blank with eight. No cell was tested for whether bonds still join the silica to the hafnia.", "check_against_measurements": "At this dose the method failed its check. With La, Al and Y, mean shifts from the blank were 0.165 V off, where predicting no shift gives 0.166, though the three came out in the measured order. From the stack with no layer, which wasn't the check's zero, they were 0.05 V off. The measured values were interpolated or scaled from other doses, and the other elements and quantities are unchecked at this one. No measured shift was compared for V.", "limits": "There is no silicon channel, gate metal or fixed charge, and the layer was put at the interface by hand. The potentials have no explicit long-range electrostatics. PET-MAD's energies favour large dipoles more than r²SCAN's do, so it probably exaggerates differences between layers. The slab's free faces can set its gap. The melt's height is fixed by an assumed volume for each oxide, which the added thickness mostly repeats.", "note": "This is one small glass. Its step scatters from glass to glass by 0.6 to 1.2 V, depending on the layer, so only the mean of many is a prediction. A state's shares are as the DFT code divides it among the atoms, and another division would give other shares.", "zero_of_the_shifts": "The blank only adds HfO₂ to HfO₂, which should shift nothing, yet its vacuum step lies 0.21 ± 0.05 V from that of the stack with no layer, for an unknown cause. So the zero of these shifts is unsure by about that much, and those from the blank were mostly more negative than the measured ones. This layer's mean shift is negative from the blank and positive from the stack with no layer, so the calculation doesn't show which way it moves a threshold.", "threshold_shift_of_all_cells_V": {"mean": -0.183, "standard_error": 0.064, "cells": 127, "mean_from_the_stack_with_no_layer": 0.032}, "r2SCAN": {"vacuum_step_hafnia_less_silica_eV": -1.238, "slab_gap_eV": 1.798, "highest_filled_state_shares": {"Si": 0.0, "O": 0.95, "Hf": 0.05, "V": 0.0}, "lowest_empty_state_shares": {"Si": 0.0, "O": 0.25, "Hf": 0.01, "V": 0.74}, "threshold_shift_V": -0.108, "largest_force_left_eV_per_angstrom": 0.079, "dopants": {"V": {"effective_coordination_number": 3.51, "oxygen_bond_angstrom": 1.7, "share_of_its_oxygens_on_Si": 0.15, "share_of_its_oxygens_on_Hf": 0.54}}, "Si_O_Si_bridges": 46, "oxygens_on_one_Si": 4, "O_O_bonds": 0}, "structure_from_the_learned_potentials": {"cell_angstrom": [10.5, 10.5, 28.0], "elements": "Si O Si O O Si Si O Si O O O O Si O Si O O O O Si O Si O O Si Si Si O O O O Si O O Si O O O Si O O O Si O Si O O O O O O O Si Si O O O O O O O Si Si Si O Si O O Si O O Hf Hf Hf Hf Hf O O O Hf Hf O Hf Hf O O O O O O Hf O O O O O O Hf Hf O Hf O O O O O O Hf O O O Hf O Hf O Hf Hf O O O O O Hf O Hf O O O O O Hf Hf O Hf Hf O O O O O O O O V O O O O V V O V O O O O O", "tags": "11110010100100000000010111100001010100101010001010110011000111111111001122212222211122112112121211111212111212122212112122121212122112212111212211111111111111", "positions_angstrom": [[7.142, 4.791, 8.979], [5.25, 2.215, 11.652], [2.02, 0.941, 13.635], [1.411, 9.991, 13.189], [0.617, 8.298, 5.632], [5.634, 7.336, 8.312], [5.612, 3.755, 11.32], [6.863, 6.361, 8.762], [0.105, 9.027, 13.116], [8.092, 10.269, 7.708], [0.619, 5.64, 5.767], [4.894, 8.069, 9.532], [3.835, 1.949, 5.141], [0.667, 4.243, 6.598], [4.625, 6.351, 7.486], [8.202, 0.136, 6.114], [4.425, 3.103, 7.383], [7.179, 9.641, 5.302], [0.771, 4.534, 8.196], [8.822, 2.155, 8.342], [4.677, 1.736, 8.221], [5.937, 3.989, 9.726], [8.435, 2.931, 6.975], [9.992, 8.852, 9.838], [6.984, 4.082, 12.159], [3.194, 5.828, 11.269], [4.042, 1.196, 11.197], [1.352, 7.004, 6.228], [7.817, 1.752, 5.991], [5.42, 7.312, 5.14], [9.778, 3.491, 6.275], [5.164, 6.648, 14.13], [3.579, 0.453, 5.784], [9.682, 5.177, 12.302], [2.006, 3.444, 6.165], [3.74, 8.678, 10.494], [9.753, 10.49, 5.633], [1.272, 7.04, 7.861], [3.505, 7.423, 11.527], [5.799, 8.831, 5.706], [4.29, 10.072, 11.129], [2.869, 7.014, 5.679], [2.925, 1.42, 12.358], [7.788, 0.97, 8.756], [6.238, 1.427, 8.545], [0.658, 9.84, 6.129], [8.304, 4.916, 10.13], [2.009, 0.063, 5.575], [0.3, 6.202, 10.183], [0.725, 9.852, 7.738], [8.181, 0.442, 10.24], [9.457, 9.846, 12.282], [3.978, 0.544, 7.362], [3.627, 3.347, 5.987], [0.42, 6.12, 11.796], [2.322, 9.007, 9.733], [5.976, 8.555, 7.299], [4.214, 4.76, 5.388], [7.401, 4.099, 7.498], [1.869, 5.46, 12.154], [0.396, 7.62, 12.366], [3.826, 1.697, 9.641], [8.154, 5.149, 11.742], [1.304, 5.853, 8.987], [9.551, 10.194, 10.707], [4.418, 4.831, 11.659], [0.874, 9.616, 9.317], [7.534, 6.532, 12.472], [4.566, 9.791, 5.224], [4.319, 6.324, 5.884], [0.455, 0.459, 10.222], [2.768, 5.643, 9.688], [6.827, 4.44, 21.328], [9.415, 2.687, 22.427], [4.164, 9.69, 22.419], [7.749, 0.891, 17.557], [9.417, 9.687, 22.424], [8.268, 0.941, 22.852], [5.418, 6.188, 20.844], [2.697, 6.189, 21.039], [1.581, 4.44, 21.331], [5.278, 6.259, 18.711], [1.311, 4.372, 19.057], [10.305, 2.662, 18.686], [9.414, 6.186, 22.426], [5.458, 4.443, 22.803], [9.629, 7.025, 16.872], [1.298, 0.966, 19.044], [0.208, 7.942, 22.793], [7.31, 0.527, 15.461], [6.457, 0.964, 19.178], [1.581, 7.94, 21.323], [6.603, 7.931, 19.239], [8.267, 4.44, 22.855], [1.254, 9.597, 17.074], [0.208, 4.436, 22.8], [6.455, 9.57, 17.29], [4.022, 0.574, 18.299], [0.779, 7.922, 16.07], [2.394, 0.928, 17.129], [4.633, 8.66, 15.875], [6.83, 7.935, 21.324], [7.401, 5.319, 14.956], [2.694, 2.692, 21.043], [4.087, 7.853, 18.716], [8.794, 2.59, 17.252], [1.455, 6.306, 17.25], [0.17, 2.682, 20.845], [5.016, 2.628, 18.676], [7.948, 6.186, 21.033], [9.203, 7.942, 19.141], [5.415, 2.698, 20.843], [6.831, 0.94, 21.325], [2.694, 9.691, 21.031], [7.943, 8.003, 17.58], [5.457, 0.942, 22.792], [2.638, 4.653, 17.458], [5.116, 9.493, 18.812], [8.268, 7.933, 22.852], [9.294, 4.62, 18.584], [7.943, 2.692, 21.038], [3.018, 7.944, 22.85], [2.442, 7.4, 14.96], [4.165, 2.692, 22.429], [1.194, 8.007, 19.271], [1.578, 0.94, 21.325], [10.178, 8.615, 14.601], [3.017, 0.938, 22.85], [3.363, 2.732, 17.416], [0.166, 9.691, 20.839], [5.458, 7.94, 22.796], [10.462, 9.691, 18.784], [7.646, 4.29, 17.433], [3.017, 4.443, 22.86], [4.166, 6.19, 22.429], [0.043, 6.337, 18.732], [5.417, 9.686, 20.836], [6.296, 2.713, 17.178], [9.242, 0.952, 19.072], [6.602, 4.332, 19.16], [0.173, 6.185, 20.846], [0.821, 2.33, 16.866], [0.208, 0.935, 22.799], [7.94, 9.687, 21.042], [4.052, 7.18, 15.408], [2.096, 4.22, 15.479], [7.353, 8.062, 15.166], [0.845, 2.083, 13.854], [9.926, 4.102, 15.254], [6.939, 6.62, 14.144], [0.747, 3.21, 15.244], [4.12, 4.584, 18.873], [6.372, 9.654, 15.201], [4.155, 6.025, 16.725], [5.7, 9.856, 13.784], [9.008, 9.747, 17.278], [2.692, 0.817, 15.126], [6.855, 6.216, 17.363]]}, "structure_after_r2SCAN": {"cell_angstrom": [10.5, 10.5, 28.0], "elements": "Si O Si O O Si Si O Si O O O O Si O Si O O O O Si O Si O O Si Si Si O O O O Si O O Si O O O Si O O O Si O Si O O O O O O O Si Si O O O O O O O Si Si Si O Si O O Si O O Hf Hf Hf Hf Hf O O O Hf Hf O Hf Hf O O O O O O Hf O O O O O O Hf Hf O Hf O O O O O O Hf O O O Hf O Hf O Hf Hf O O O O O Hf O Hf O O O O O Hf Hf O Hf Hf O O O O O O O O V O O O O V V O V O O O O O", "tags": "11110010100100000000010111100001010100101010001010110011000111111111001122212222211122112112121211111212111212122212112122121212122112212111212211111111111111", "positions_angstrom": [[7.139, 4.789, 8.966], [5.266, 2.179, 11.627], [1.958, 0.9, 13.488], [1.399, 9.942, 13.011], [0.617, 8.298, 5.632], [5.634, 7.336, 8.312], [5.622, 3.721, 11.298], [6.863, 6.361, 8.762], [0.084, 8.991, 13.036], [8.092, 10.269, 7.708], [0.619, 5.64, 5.767], [4.885, 8.057, 9.527], [3.835, 1.949, 5.141], [0.667, 4.243, 6.598], [4.625, 6.351, 7.486], [8.202, 0.136, 6.114], [4.425, 3.103, 7.383], [7.179, 9.641, 5.302], [0.771, 4.534, 8.196], [8.822, 2.155, 8.342], [4.677, 1.736, 8.221], [5.944, 3.975, 9.712], [8.435, 2.931, 6.975], [9.97, 8.821, 9.802], [7.011, 4.02, 12.125], [3.208, 5.798, 11.245], [4.05, 1.18, 11.159], [1.352, 7.004, 6.228], [7.817, 1.752, 5.991], [5.42, 7.312, 5.14], [9.778, 3.491, 6.275], [5.184, 6.478, 13.95], [3.579, 0.453, 5.784], [9.718, 5.074, 12.255], [2.006, 3.444, 6.165], [3.724, 8.654, 10.483], [9.753, 10.49, 5.633], [1.272, 7.04, 7.861], [3.508, 7.394, 11.514], [5.799, 8.831, 5.706], [4.281, 10.059, 11.08], [2.869, 7.014, 5.679], [2.906, 1.421, 12.272], [7.788, 0.97, 8.756], [6.238, 1.427, 8.545], [0.658, 9.84, 6.129], [8.325, 4.874, 10.087], [2.009, 0.063, 5.575], [0.31, 6.186, 10.17], [0.725, 9.852, 7.738], [8.162, 0.429, 10.232], [9.406, 9.785, 12.234], [3.978, 0.544, 7.362], [3.627, 3.347, 5.987], [0.432, 6.059, 11.775], [2.298, 8.97, 9.737], [5.976, 8.555, 7.299], [4.214, 4.76, 5.388], [7.401, 4.099, 7.498], [1.886, 5.415, 12.128], [0.36, 7.55, 12.354], [3.822, 1.711, 9.624], [8.195, 5.063, 11.698], [1.315, 5.847, 8.975], [9.523, 10.159, 10.673], [4.43, 4.796, 11.63], [0.859, 9.587, 9.31], [7.58, 6.454, 12.413], [4.566, 9.791, 5.224], [4.319, 6.324, 5.884], [0.43, 0.425, 10.211], [2.781, 5.631, 9.666], [6.679, 4.429, 21.081], [9.267, 2.676, 22.18], [4.016, 9.678, 22.172], [7.66, 0.901, 17.299], [9.269, 9.676, 22.177], [8.12, 0.93, 22.605], [5.27, 6.177, 20.596], [2.548, 6.178, 20.792], [1.433, 4.429, 21.084], [5.152, 6.236, 18.466], [1.17, 4.337, 18.846], [10.174, 2.694, 18.441], [9.266, 6.175, 22.179], [5.31, 4.432, 22.556], [9.573, 7.042, 16.678], [1.165, 0.981, 18.814], [0.06, 7.931, 22.546], [7.264, 0.465, 15.186], [6.353, 0.967, 18.924], [1.433, 7.93, 21.076], [6.472, 7.933, 18.996], [8.118, 4.429, 22.608], [1.182, 9.609, 16.893], [0.059, 4.424, 22.553], [6.353, 9.582, 17.031], [3.896, 0.534, 18.105], [0.784, 7.892, 15.938], [2.293, 0.937, 16.972], [4.605, 8.517, 15.663], [6.682, 7.924, 21.077], [7.399, 5.196, 14.916], [2.546, 2.681, 20.796], [3.972, 7.835, 18.443], [8.725, 2.588, 16.943], [1.366, 6.216, 17.034], [0.021, 2.671, 20.598], [4.969, 2.639, 18.433], [7.8, 6.175, 20.786], [9.071, 7.922, 18.936], [5.267, 2.687, 20.596], [6.683, 0.929, 21.078], [2.546, 9.68, 20.784], [7.85, 7.988, 17.369], [5.309, 0.93, 22.544], [2.522, 4.556, 17.235], [5.006, 9.465, 18.562], [8.12, 7.922, 22.605], [9.152, 4.614, 18.314], [7.795, 2.681, 20.791], [2.869, 7.933, 22.603], [2.385, 7.35, 14.745], [4.016, 2.68, 22.182], [1.063, 7.987, 18.998], [1.43, 0.929, 21.078], [10.171, 8.657, 14.533], [2.869, 0.927, 22.603], [3.358, 2.696, 17.165], [0.018, 9.68, 20.592], [5.31, 7.929, 22.549], [10.336, 9.686, 18.547], [7.542, 4.275, 17.107], [2.869, 4.432, 22.613], [4.018, 6.18, 22.182], [-0.074, 6.302, 18.498], [5.269, 9.675, 20.589], [6.225, 2.685, 16.899], [9.117, 0.971, 18.808], [6.462, 4.292, 18.875], [0.025, 6.174, 20.599], [0.813, 2.474, 16.678], [0.06, 0.924, 22.552], [7.792, 9.676, 20.795], [3.998, 7.069, 15.167], [2.13, 4.197, 15.18], [7.322, 7.984, 14.958], [0.762, 2.023, 13.663], [9.971, 4.18, 14.985], [6.933, 6.495, 14.053], [0.75, 3.232, 14.989], [3.972, 4.575, 18.66], [6.328, 9.59, 14.986], [4.051, 5.952, 16.501], [5.575, 9.799, 13.611], [8.901, 9.734, 17.059], [2.607, 0.784, 14.976], [6.745, 6.219, 17.151]]}, "run_times": ["melt and quench of 2 cells with the learned potential PET-MAD, 64 runs (158 atoms): 4,164 to 5,514 s each on 4 vCPUs (AMD EPYC).", "r²SCAN relaxation, 128 runs (158 atoms): 107 to 878 s each on 16 vCPUs (AMD EPYC, Intel Xeon).", "HSE06 single point, 4 runs (158 atoms): 490 to 1,251 s each on 16 vCPUs (AMD EPYC, Intel Xeon)."]}